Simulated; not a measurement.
{"formula": "Au2Sb3Xe2F19", "space_group": "P-1", "property": "surface energy and band edges", "of": {"face": "(0 1 -1)", "termination": "half a plane of F, with F at 0.23 Å, half a plane of F at 0.96 Å and Sb at 1.38 Å beneath it as cut"}, "method": {"name": "r²SCAN+rVV10 on a slab, with HSE06 for the band edges that are marked so", "program": "dft", "known_error": "In our tests on ten faces, ionisation energies were on average 0.4 eV off in HSE06 and 0.8 in r²SCAN, and up to 1.1 and 1.7 too low (MgO), and seven faces' affinities 0.3 and 0.4 eV off on average, and up to 0.9 and 1.2; the surface energy is untested."}, "notes": ["Layers, chains or molecules can stay where the learned potential left them, with forces under the limit, so the outer atoms' moves are unsure.", "The cut isn't flat, but goes round some atoms.", "The cut breaks only long contacts, 3.0 Au–F (2.69 Å) per nm², for the two new faces together.", "The slab is bare and stoichiometric. A learned potential (PET-OMat) chose its cut and starting positions, from which r²SCAN+rVV10 relaxed it, with its middle held. A reconstruction may have been missed.", "The values leave out spin–orbit coupling."], "caution": "The crystal's structure or ground state is in some doubt; see the notes after the results.", "structure": {"cell": {"a": 6.37, "b": 8.586, "c": 9.074, "alpha": 98.62, "beta": 100.2, "gamma": 112.44}, "sites": [["Au", "2i", 0.0332, 0.7168, 0.6507], ["Sb", "1a", 0, 0, 0], ["Sb", "2i", 0.4729, 0.247, 0.6165], ["Xe", "2i", 0.2537, 0.6197, 0.8656], ["F", "1g", 0, 0.5, 0.5], ["F", "2i", 0.0311, 0.9523, 0.7898], ["F", "2i", 0.1419, 0.2413, 0.0206], ["F", "2i", 0.1577, 0.2408, 0.5479], ["F", "2i", 0.2269, 0.7442, 0.3121], ["F", "2i", 0.2941, 0.0003, 0.0738], ["F", "2i", 0.321, 0.004, 0.5822], ["F", "2i", 0.4006, 0.5081, 0.3487], ["F", "2i", 0.4249, 0.273, 0.816], ["F", "2i", 0.4886, 0.2297, 0.4101]], "relaxed_in": "r²SCAN+rVV10", "starting_structure": "a calculated one from the Materials Project", "slab": {"atoms": 78, "thickness_A": 19.8, "surface_cell": {"a": 6.37, "b": 10.54, "gamma": 98.1}}}, "values": {"surface_energy_J_per_m2": 0.15, "ionisation_energy_eV": 8.7, "electron_affinity_eV": 7.72, "ionisation_energy_hse06_eV": 9.08, "electron_affinity_hse06_eV": 7.7, "gap_at_face_eV": 0.98, "tensile_surface_stress_averaged_over_directions_N_per_m": 0.2, "outer_atoms_move_out_from_slab_middle_A": {"F": -0.03}}, "ground_state": {"method": "r²SCAN+rVV10", "program": "dft", "energy_above_hull_meV_per_atom": 1, "magnetic_order": "none"}, "notes_on_the_results": {"notes": ["The remaining notes are on the crystal's structure and ground state.", "In our tests on compounds of Rh, Ir, Pd, Pt or Au with oxygen or a halogen, so narrow a gap in r²SCAN+rVV10 was typically 45 to 65% narrower than HSE06's, which may itself be too wide."]}, "run_times": {"this_property": ["The learned potential PET-OMat, first guess at the structure, which DFT may not use (26 atoms): 12 s on 4 vCPUs (Intel Xeon).", "The learned potential PET-OMat, screening and relaxations of candidate slabs, 5 runs: from 2.0 min (at most 128 atoms, 1 face) to 13 min (at most 128 atoms, 15 faces) on 16 vCPUs, summing to 26 min.", "r²SCAN+rVV10 relaxation in a fixed cell, 6 runs (cell with vacuum): from 47 s (78 atoms, 6 k-points, 7 steps) to 5.8 min (156 atoms, 6 k-points, 8 steps) on 16 vCPUs, summing to 19 min.", "r²SCAN+rVV10 single point, 18 runs: from 23 s (52 atoms, 6 k-points, cell with vacuum) to 10 min (78 atoms, 63 k-points, cell with vacuum) on 16 vCPUs, summing to 41 min.", "r²SCAN+rVV10 single point with band energies, 5 runs: from 5 s (26 atoms, 40 k-points, bands at 1 k-point) to 5.9 min (130 atoms, 9 k-points, bands at 14 k-points, cell with vacuum) on 16 vCPUs, summing to 11 min.", "HSE06 single point with band energies (26 atoms, 40 k-points, bands at 5 k-points): 44 s on 32 vCPUs (Intel Xeon).", "HSE06 single point, 3 runs (cell with vacuum): from 3.6 min (52 atoms, 6 k-points) to 9.1 min (104 atoms, 4 k-points) on 16 vCPUs (Intel Xeon), summing to 17 min.", "Together these used 31 vCPU-hours.", "These runs were for 5 cuts of its faces together."]}}